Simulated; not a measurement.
{"formula": "SrLaAu2Ge2", "space_group": "Imm2", "property": "plasma frequency and Fermi velocity", "method": {"name": "r²SCAN", "program": "The DFT code and BoltzTraP2 26.3.1", "known_error": "In our tests on 28 metals, its plasma frequencies missed the measured ones by 13% in the median and were mostly too high, most of all in the magnets Fe and FeSn, at 1.7 and 2.6 times the measured."}, "notes": ["BoltzTraP2 interpolated the bands from 662 irreducible k-points. The sums over the Fermi surface are at 300 K, without spin–orbit coupling. The plasma frequency is Drude's, unscreened. All electrons are taken to have one mean free path λ, which isn't calculated. Correlations that make electrons heavier are left out."], "caution": "The crystal's structure or ground state is in some doubt; see the notes after the results.", "values": {"plasma_frequency_eV": 3.07, "rms_fermi_velocity_1e5_m_per_s": 4.21, "resistivity_times_mean_free_path_1e-16_ohm_m2": 23.8, "lowest_plasma_frequency_eV": 2.9, "highest_plasma_frequency_eV": 3.21, "resistivity_times_mean_free_path_along_best_axis_1e-16_ohm_m2": 23.2, "resistivity_times_mean_free_path_along_worst_axis_1e-16_ohm_m2": 24.4}, "structure": {"cell": {"a": 4.438, "b": 8.638, "c": 7.699}, "sites": [["Sr", "2a", 0, 0, 0], ["La", "2b", 0, 0.5, -0.0086], ["Au", "4d", 0, 0.2516, 0.3282], ["Ge", "4d", 0, 0.2386, 0.6618]], "relaxed_in": "r²SCAN", "starting_structure": "a calculated one, made by putting other elements into a structure from the Materials Project or the Crystallography Open Database and relaxing it with the learned potential PET-OMat"}, "ground_state": {"method": "r²SCAN", "program": "dft", "energy_above_hull_meV_per_atom": 19, "magnetic_order": "none"}, "notes_on_the_results": {"notes": ["The plasma frequency is 3.21 eV along c, 3.10 along a and 2.90 along b, with a root mean square of 3.07. On their own k-mesh, these sums have 0.50 states per eV and atom at the Fermi level.", "The resistivity times λ is 23.2 × 10⁻¹⁶ Ω m² along b, 23.8 along a and 24.4 along c, with a harmonic mean of 23.8.", "The remaining notes are on the crystal's structure and ground state.", "The crystal's relaxation moved far from the starting structure."]}, "run_times": {"this_property": ["r²SCAN single point with band energies (6 atoms, 375 k-points, bands at 98 k-points): 39 s on 4 vCPUs (AMD EPYC).", "r²SCAN single point with band energies, 4 runs (6 atoms, 375 k-points): from 15 s (bands at 231 k-points) to 23 s (bands at 320 k-points) on 16 vCPUs (AMD EPYC), summing to 80 s.", "BoltzTraP2, band interpolation and Boltzmann transport, 3 runs (6 atoms, 4 bands): from 5 s (98 irreducible k-points) to 6 s (662 irreducible k-points) on 4 vCPUs (Intel Xeon), summing to 16 s.", "Together these used 25 vCPU-minutes."]}}